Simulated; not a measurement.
{"formula": "Ag3RhF7", "space_group": "Cm", "property": "band gap", "method": {"name": "HSE06, without phonons or spin–orbit coupling", "program": "dft", "known_error": "We have no test on such magnets, and in our tests on 44 magnetic insulators of 3d metals HSE06 missed the measured gap by 0.7 eV on average."}, "notes": ["The least direct gap is taken within one spin.", "In our tests on eight semiconductors of Ru or Ir, HSE06's gaps were 0.3 eV wider than measured on average, and r²SCAN's were the nearer in six.", "HSE06's band edges were sought on its k-mesh, at points where the ground state's bands lie at or near their edges, and where its own levels pointed to a narrower gap. So a place that symmetry doesn't fix is usually taken from those bands, and is only rough.", "Coordinates of k are in the reciprocal axes of the conventional cell.", "The remaining notes are on the crystal's structure and ground state.", "Without a U, r²SCAN can turn an insulating oxide or halide with moments into a metal.", "r²SCAN can give a metal moments that are too large, or that the real one lacks, and can choose the wrong order."], "values": {"band_gap_eV": 0.24, "gap_type": "indirect", "valence_top_at": "Γ", "conduction_bottom_at": "near k = (0, 0.53, 0)", "least_direct_gap_eV": 0.4, "least_direct_gap_at": "near k = (0, 0.49, 0)", "sizes_of_the_largest_moments_within_atomic_spheres_μB": {"Ag": 0.27, "F": 0.2}}, "structure": {"cell": {"a": 8.089, "b": 7.435, "c": 6.03, "beta": 122.2}, "sites": [["Ag", "2a", 0, 0, 0], ["Ag", "4b", 0.0023, 0.2464, 0.4358], ["Rh", "2a", 0.5024, 0, 0.9455], ["F", "2a", 0.0114, 0, 0.6286], ["F", "2a", 0.3769, 0, 0.15], ["F", "2a", 0.6449, 0, 0.7664], ["F", "4b", 0.1605, 0.3022, 0.1797], ["F", "4b", 0.3457, 0.1937, 0.711]], "relaxed_in": "r²SCAN", "starting_structure": "a calculated one from the Alexandria database"}, "ground_state": {"method": "r²SCAN", "program": "dft", "energy_above_hull_meV_per_atom": 21, "band_gap_eV": 0.0, "magnetic_order": "ferromagnetic"}, "notes_on_the_results": {"notes": ["Both edges belong to the minority spin.", "The remaining notes are on the crystal's structure and ground state.", "The ground state's Fermi level lies about 0.2 eV below a gap of about 1.6 eV, with 1 hole between them for every 11 atoms."]}, "run_times": {"this_property": ["HSE06 single point with band energies, 4 runs (11 atoms, 100 k-points, spin-polarised): from 1.7 min (bands at 13 k-points) to 2.1 min (bands at 9 k-points) on 16 vCPUs (AMD EPYC), summing to 7.2 min.", "PBEsol+U single point (11 atoms, 18 k-points, spin-polarised): 10 s on 4 vCPUs (AMD EPYC).", "HSE06 single point (11 atoms, 100 k-points, spin-polarised): 3.1 min on 16 vCPUs (AMD EPYC).", "Together these used 2.8 vCPU-hours."]}}